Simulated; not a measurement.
{"formula": "Sr6As3P", "space_group": "P2_1/c", "property": "electronic permittivity and Born charges", "method": {"name": "HSE06 perturbation theory, with the ions held, on the structure from r²SCAN+rVV10", "program": "dft", "known_error": "In our tests of HSE06 on 19 crystals without moments, the electronic permittivity was typically 2% from the measured one, and at worst 35% too low."}, "notes": ["The indices and the reflectance, at normal incidence, hold well below the gap and above the vibrations, and the polarisability is by Clausius and Mossotti's relation. A single permittivity is a mean over directions, and the single index and the reflectance follow from the mean electronic permittivity. The principal indices are listed lowest first, and the birefringence is their spread.", "Tensors have x along a and y in the plane of a and b, and a Born tensor is that of the atom at its site's listed position, with a row for each direction of the field. An element's sites are numbered in the structure's order.", "The structure's stability wasn't tested in HSE06.", "The remaining notes are on the crystal's structure and ground state.", "The gap in r²SCAN+rVV10 is typically 20 to 30% too narrow, by our tests."], "caution": "Some of these results are doubtful; see the notes after them.", "values": {"electronic_permittivity": 6.77, "refractive_index": 2.6, "principal_refractive_indices": [2.573, 2.612, 2.618], "birefringence": 0.046, "reflectance_below_the_gap": 0.198, "electronic_polarisability_Å3_per_formula_unit": 53.7, "electronic_permittivity_tensor": [[6.62, 0, -0.01], [0, 6.82, 0], [-0.01, 0, 6.86]], "born_charges_e": [{"site": "Sr1", "mean": 2.06, "tensor": [[2.03, 0.01, -0.33], [-0.06, 2.22, -0.1], [-0.39, -0.01, 1.95]]}, {"site": "Sr2", "mean": 2.07, "tensor": [[2.04, 0, 0.32], [0.06, 2.22, -0.11], [0.38, -0.02, 1.95]]}, {"site": "Sr3", "mean": 2.01, "tensor": [[1.96, -0.31, 0.03], [-0.37, 1.9, 0.01], [0.02, 0.02, 2.16]]}, {"site": "As1", "mean": -3.02, "tensor": [[-2.94, -0.08, 0.23], [0.2, -3.05, -0.15], [-0.19, -0.18, -3.05]]}, {"site": "As2", "mean": -3.05, "tensor": [[-3.0, -0.18, 0], [0.14, -3.21, 0], [0, -0.01, -2.94]]}, {"site": "P", "mean": -3.17, "tensor": [[-3.11, -0.09, -0.26], [0.18, -3.21, 0.21], [0.17, 0.22, -3.21]]}]}, "structure": {"cell": {"a": 7.658, "b": 8.133, "c": 13.399, "beta": 124.91}, "sites": [["Sr", "4e", 0.1152, 0.1858, 0.4267], ["Sr", "4e", 0.2419, 0.6904, 0.425], ["Sr", "4e", 0.4006, 0.0782, 0.2527], ["As", "2a", 0, 0, 0], ["As", "4e", 0.2246, 0.0746, 0.7497], ["P", "2d", 0.5, 0, 0.5]], "relaxed_in": "r²SCAN+rVV10", "starting_structure": "a calculated one from the Alexandria database"}, "ground_state": {"method": "r²SCAN+rVV10", "program": "dft", "energy_above_hull_meV_per_atom": 50, "magnetic_order": "none"}, "notes_on_the_results": {"notes": ["Those differ slightly, which adds to the error of any difference between the runs, and can by itself fail a check.", "The field's k-mesh was a little too coarse. So HSE06's response is corrected by two thirds of the change that r²SCAN shows from that mesh to a converged one, since HSE06's electronic permittivity changed by about that share in our tests. Uncorrected, the mean electronic permittivity is 6.63.", "Where the gap without exact exchange is narrow or closed, as it is here, HSE06's electronic permittivity can be far off."]}, "run_times": {"this_property": ["HSE06 single point (20 atoms, 12 k-points): 58 s on 16 vCPUs (Intel Xeon).", "HSE06 DFPT permittivity and Born charges with their ground state (20 atoms, 12 k-points): 36 min on 32 vCPUs (Intel Xeon).", "r²SCAN DFPT permittivity and Born charges with their ground state (20 atoms, 12 k-points): 3.5 min on 16 vCPUs (Intel Xeon).", "r²SCAN DFPT permittivity and Born charges with their ground state (20 atoms, 36 k-points, further k-points of its own for the field's response): 5.6 min on 16 vCPUs (Intel Xeon).", "Together these used 22 vCPU-hours."]}}